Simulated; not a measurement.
{"property": "migration barrier of a dopant or an impurity", "host": "ZrO2", "host_structure": "monoclinic", "guest": "Fe", "defect": "interstitial Fe", "charge": 0, "unpaired_electrons": 2, "choice_of_charge": "A rough first look in r²SCAN tried the charges +3, +2, +1 and 0. This one was taken as the lowest of those over part of the gap. It needn't be the stable one at a given Fermi level.", "definition": "The highest point of the lowest path that was found on which the guest can travel without end in at least one direction, counted from the defect's lowest form (a form is a relaxed local minimum), at a fixed charge and spin. As for diffusion in equilibrium, the path needn't pass through that form, though a guest that starts there has to get out of it first. The guest may take a host atom's site while that atom stays beside it (within 3.3 Å for the lowest form, unless the path has a lower one, and about 4.7 Å on the way, or 0.3 Å more in the larger cell). It leaves out the energy to form the defect, and any trapping at others.", "method": "Plane-wave PAW DFT in our DFT code, on the host's r²SCAN lattice, with the supercell fixed and all atoms free. Forms were relaxed from many starts and joined by climbing-image elastic bands, in r²SCAN at 420 eV, in 96 sites with one mean-value k-point. The search then went on from its low forms and hops in 240 sites with the Γ point. In all it took 121 relaxations and 60 bands in r²SCAN. r²SCAN's barrier is from single points on the deciding structures, at 520 eV with one mean-value k-point. HSE06's adds to each of those the change from r²SCAN to HSE06 in the 96-site cell, where both relaxed the forms and the bands. HSE06 had no search of its own. The number of unpaired electrons was held, and a path on which it changes could be lower. There is no zero-point, thermal, spin–orbit or added dispersion term.", "known_errors": "Against measured barriers of interstitials, r²SCAN missed 13 in covalent semiconductors, mostly silicon, by 0.11 eV on average (at worst 0.75 too low); 5 of H, Li and He in TiO₂, SnO₂ and In₂O₃ by 0.42 eV on average (at worst 1.15 too low); and 10 loosely measured ones, most in nitrides, by 0.43 eV on average (at worst 1.15 too low). HSE06 did about as well. None was of a halogen or in HfO₂, ZrO₂ or Al₂O₃, and a measured barrier can include trapping or be along a harder direction. The search can miss a lower form or path. A second one, with other random starts and twice the effort, moved 3 of 97 barriers by over 0.1 eV. VASP, on the same structures, came within 0.02 eV of 18 r²SCAN barriers of closed-shell defects in hosts with a gap, on average, and 0.11 at worst.", "migration_barrier_eV": {"r2SCAN": 2.19, "HSE06": 2.26}, "r2SCAN_barrier_is_for_travel": "within the (1 0 0) plane", "directions": {"about": "These are r²SCAN's as relaxed, and those by extent count from form A. Directions and planes are in the conventional cell, and stand for their equivalents, which together may span more dimensions than one path does. All but the lowest had a lighter search, and so are upper bounds.", "r2SCAN_barriers_by_extent_of_travel_eV": {"within the (1 0 0) plane": 2.19, "in all three dimensions": 2.73}}, "path": {"about": "Structures and energies here are r²SCAN's as relaxed, before the final single points, and energies count from form A. A letter stands for all of a form's copies by symmetry, and a hop may be taken either way. Up to five of the lowest forms are listed, with those on the path. Other atoms than those named may lie well off their sites.", "forms": {"A": {"r2SCAN_energy_eV": 0.0, "is": "Fe between the sites. Nearest to the guest are 3 O at 1.97 to 2.05 Å and 2 O at 2.27 to 2.45 Å."}, "B": {"r2SCAN_energy_eV": 1.94, "is": "Fe between the sites. Nearest to the guest are 2 O at 1.85 to 1.87 Å and 1 O at 2.15 Å."}, "C": {"r2SCAN_energy_eV": 2.45, "is": "Fe between the sites, with a displaced Zr atom 2.4 Å from it. Nearest to the guest are 3 O at 1.90 to 1.97 Å and 1 O at 2.32 Å."}}, "hops": [{"hop": 1, "between": ["A", "A"], "largest_moves": "Fe by 3.4 Å", "r2SCAN_energies_along_it_eV": [0.0, 0.05, 0.62, 1.63, 2.19, 1.64, 0.66, 0.16, 0.0], "is_the_highest": true, "its_moments_or_occupations_change_on_the_way": true}], "a_sequence_of_hops_that_repeats": [1], "at_the_highest_saddle": "Nearest to the guest are 4 O at 1.86 to 2.09 Å."}, "r2SCAN_as_relaxed_by_sites_in_the_supercell_eV": {"96": 2.23, "240": 2.19, "96, for the larger cell's form and saddle": 2.22}, "structures": {"about": "The cells are the host's r²SCAN ones. The atoms are those within 4.5 Å of the guest, in Å from it, as r²SCAN relaxed them. The saddle needn't lie beside the lowest form.", "space_group": "P2_1/c (14)", "conventional_cell_ang": [[5.154, 0.0, 0.0], [0.0, 5.226, 0.0], [-0.872, 0.0, 5.259]], "supercell_ang": [[-3.41, 10.451, -10.518], [3.41, 10.451, 10.518], [14.59, 0.0, 5.259]], "lowest_form": ["Fe 0.00 0.00 0.00", "O 0.67 1.24 -1.38", "O 1.17 -1.59 -0.40", "O -1.67 -1.00 0.65", "O 0.15 1.88 1.27", "O 0.61 -0.62 2.29", "O -1.21 -1.07 -1.95", "Zr -1.19 0.51 2.18", "Zr 2.39 0.07 -1.05", "Zr -0.70 2.63 -0.55", "Zr -0.64 -2.66 -0.59", "O -2.38 1.60 0.52", "Zr -2.81 0.08 -0.97", "Zr 1.86 -2.14 1.62", "O -1.77 1.61 -2.23", "Zr -0.17 0.50 -3.25", "O 3.00 1.55 0.40", "O 1.57 -0.58 -2.96", "O 0.12 -3.24 1.33", "O 3.44 -1.01 0.64", "O 1.06 3.76 -0.27", "Zr 1.84 3.08 1.60", "O -2.20 -1.08 3.30", "O -0.32 1.18 3.98", "O 2.50 1.59 3.02", "Zr -3.32 -2.12 1.63", "O -4.02 -1.48 -0.27", "O -2.23 -3.72 0.43", "O 0.53 -4.17 -1.29", "O 3.43 1.62 -2.24", "Zr 1.40 0.05 4.24", "O -2.73 1.66 3.14"], "highest_saddle": ["Fe 0.00 0.00 0.00", "O -0.96 0.69 -1.44", "O 1.81 0.36 0.27", "O -1.37 -0.42 1.37", "O -0.34 -2.04 -0.32", "Zr 0.43 -1.57 1.76", "Zr 0.91 1.87 -1.23", "Zr -2.17 -1.00 -0.66", "O 1.99 0.14 -2.36", "O 1.13 0.07 2.96", "O 2.01 -2.50 0.61", "O -0.71 2.29 2.22", "O -0.28 3.30 -0.42", "Zr 3.16 -0.92 -0.66", "Zr -2.47 1.25 1.97", "O 2.05 2.84 0.56", "Zr 2.73 1.26 1.97", "O -3.63 0.20 0.34", "Zr 0.89 -3.53 -1.07", "O -0.74 -3.05 2.32", "Zr -1.62 1.24 -3.33", "O 0.15 2.37 -3.12", "O -3.24 0.10 -2.33", "O 2.47 -2.41 -2.05", "O -0.41 -0.28 -4.00", "O -3.16 -2.54 0.56", "O 0.14 -2.87 -2.98", "O 3.94 -0.28 1.29", "Zr 1.33 -1.36 -3.71", "O -3.11 2.73 0.54", "Zr 0.46 3.86 1.53", "O -2.70 -2.46 -2.09", "O -1.72 0.61 3.91", "O 2.58 2.86 -2.15", "O -2.70 2.82 -2.09", "O 1.63 -2.50 3.29", "Zr 0.03 1.67 4.17"]}, "warnings_in_any_run_including_those_set_aside": {"cutoff_below_recommended": "The cutoff of 420 eV is below the recommended 500 eV.", "changed_orbitals": "An atom's p, d or f electrons moved to other orbitals or atoms between two SCF runs.", "changed_spin": "The magnetic moment of an atom or the cell changed by 0.5 Bohr magnetons between two SCF runs.", "neb_electronic_states": "The barrier may be based on energies from two different electronic states.", "barrier_in_doubt": "The path is highest at an end point, so it has no barrier, to the accuracy of force_tolerance.", "neb_end_point": "The last end point is at least 1.750 eV higher than another geometry on the same side of the energy maximum, so the barrier from this end point is underestimated."}, "run_times": ["a first look at one charge, with several r²SCAN relaxations side by side, in our DFT code (97 atoms): 786 s on 16 vCPUs (AMD EPYC).", "a stretch of the search, which is many r²SCAN relaxations and elastic bands, in our DFT code, 5 runs (97 to 241 atoms): 2,518 to 7,141 s each on 16 vCPUs (AMD EPYC).", "r²SCAN single point, in our DFT code, 4 runs (97 atoms): 16 to 29 s each on 16 vCPUs (AMD EPYC).", "a stretch of the search, which is many r²SCAN relaxations and elastic bands, in our DFT code (241 atoms): 4,430 s on 32 vCPUs (AMD EPYC).", "r²SCAN single point, at the higher cutoff and on the finer mesh, in our DFT code, 2 runs (241 atoms): 139 to 229 s each on 16 vCPUs (AMD EPYC).", "relaxations in r²SCAN and then in HSE06, in our DFT code (97 atoms): 316 s on 16 vCPUs (AMD EPYC).", "elastic bands in r²SCAN and then in HSE06, with their ends' relaxations, in our DFT code (97 atoms): 2,988 s on 16 vCPUs (AMD EPYC).", "HSE06 single point, in our DFT code (97 atoms): 220 s on 16 vCPUs (AMD EPYC)."]}